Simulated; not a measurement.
{"material": "ErAu on α-Ga₂O₃(0001)", "family": "contacts to zinc oxide and gallium oxide", "design": {"semiconductor": "alpha-Ga2O3", "face": "(0001)", "contact": "ErAu"}, "name": "ErAu on α-Ga₂O₃(0001)", "semiconductor": "alpha-Ga2O3", "semiconductor_face": "(0001)", "contact": "ErAu", "contact_structure": "relaxed from COD 1510124", "contact_space_group": "Pm-3m", "spin": "none, so any magnetic order is left out", "terminating_element": null, "segregated_element": null, "method": "Periodic cells of alternating semiconductor and contact, each with two interfaces and its own orientation of the contact, which takes the strain. The learned potential PET-MAD chose each cell's endings and arrangement. Our DFT code then relaxed all but the semiconductor's middle in r²SCAN (PAW, 480 eV). That build's own runs of the bulk crystals set its energies and levels against tables of the crystals' lattices, energies of formation and HSE06 band edges. A barrier joins r²SCAN's Fermi level to the bulk's HSE06 band edges through the electrostatic potential in that middle, with spin–orbit coupling in the valence edge. It and the interface energy are means of the cell's two interfaces. The interface energy is against the bulk semiconductor and the strained contact, whose strain energy is the learned potential's, at the chemical potentials given, which are in the middle of any range that is left free, and against the pure element for any added atoms. That with no reservoir has each cell at the potentials that favour it least, of those that the two crystals allow. A relaxation has settled once its forces are under 0.12 eV/Å and the next step promises under 0.03 eV, or once they are under 0.35 eV/Å and two steps have gained under 0.03 eV.", "check_against_measurements": {"summary": "This method failed its comparison with measurements on such contacts. Against published electron barriers of 28 contacts on ZnO and β-Ga₂O₃, it was 0.57 eV off (root mean square), and 0.28 eV too low on average. The difference between two contacts was 0.75 eV off, which is worse than the 0.25 eV of predicting none, as it makes barriers vary with the metal far more than measured ones do. Compounds and interface energies are unchecked. That comparison came before the search was made to favour stoichiometric faces, and a rerun of most of its cases was still worse than predicting none. The calculated gaps of ZnO and β-Ga₂O₃ are only 2.50 and 4.19 eV, against a measured 3.35 (as quoted in Allen's thesis, University of Canterbury, 2008) and 4.88 (as quoted by Mock et al., Physical Review B 96, 245205, 2017), so hole barriers are probably too low. So these values are this method's, and aren't known to be a real contact's.", "properties": {}}, "notes": ["the 4f electrons of Er are held in the core, as for a trivalent atom", "every interface is clean and at 0 K; the search lets the outer 3 to 4 Å of each crystal mix, which for a reactive metal can take up most or all of the contact, as that may be only 11 Å thick", "the search is short and can miss the lowest arrangement, and the barriers have no image lowering or band bending", "the k-mesh is shifted to leave out the zone's centre, so states at a band's very edge aren't sampled; a negative barrier means that the Fermi level lies in the band, and its size is rough", "VASP supplied the band edges' small steps from the k-mesh to the true extrema, and the spin–orbit shift", "the learned potential was given Y in place of Er", "in choosing the cells, any more or less O than a stoichiometric face has was priced at whichever end of the semiconductor's range of chemical potentials favours it least"], "caution": "Some of these results are doubtful; see the notes after them.", "electron_barrier_eV": 0.26, "hole_barrier_eV": 4.37, "hse06_band_gap_eV": 4.62, "interface_energy_J_per_m2": null, "interface_energy_with_no_reservoir_J_per_m2": null, "values_are": "means over the cells", "cells_without_a_result": 0, "barrier_standard_error_eV": 1.37, "barrier_standard_error_is": "from the difference between a cell's two interfaces", "chemical_potentials_against_the_elements_eV": {"Ga": -2.59, "O": -1.72, "Er": -0.94, "Au": -0.94}, "cells": [{"contact_face": "(111)", "contact_strains_percent": [-0.3, -0.3], "area_angstrom2": 43.0, "formula": "Au12Er15Ga36O61", "electron_barrier_eV": 0.26, "hole_barrier_eV": 4.37, "interface_energy_J_per_m2": null, "rough_electron_barriers_at_the_semiconductors_upper_and_lower_faces_from_the_field_in_its_middle_eV": [1.62, -1.11], "depth_of_the_deepest_atom_whose_bonding_differs_from_the_bulks_angstrom": 5.1, "k_mesh": [6, 4, 1], "largest_force_eV_per_angstrom": 0.071, "relaxation_settled": true, "thickest_mixed_layer_angstrom": 2.7, "contact_atoms": 27, "contact_atoms_over_3.6_angstrom_from_the_semiconductors": 13, "structure_from_the_learned_potential": {"lattice_angstrom": [[4.984, 0.0, 0.0], [0.0, 8.633, 0.0], [-1.07, -2.392, 37.03]], "species": ["Au", "Au", "Au", "Er", "Au", "Er", "O", "Er", "O", "Er", "O", "O", "O", "Er", "O", "Ga", "Ga", "Ga", "O", "O", "O", "O", "O", "O", "Ga", "Ga", "Ga", "Ga", "O", "O", "O", "O", "O", "O", "Ga", "Ga", "Ga", "Ga", "O", "O", "O", "O", "O", "O", "Ga", "Ga", "Ga", "Ga", "O", "O", "O", "O", "O", "O", "Ga", "Ga", "Ga", "Ga", "O", "O", "O", "O", "O", "O", "Ga", "Ga", "Ga", "Ga", "O", "O", "O", "O", "O", "O", "Ga", "Ga", "Ga", "Ga", "O", "O", "O", "O", "O", "O", "Ga", "Ga", "Ga", "Ga", "O", "O", "O", "O", "O", "O", "Ga", "Ga", "Ga", "Ga", "O", "O", "O", "O", "O", "O", "Er", "Er", "Er", "O", "Au", "Ga", "Au", "Er", "Au", "Au", "Er", "Er", "Au", "Au", "Er", "Er", "Au", "Au", "Er", "Er"], "cartesian_positions_angstrom": [[4.97, 5.332, -13.792], [2.482, 0.562, -13.713], [2.416, 3.683, -13.759], [0.048, 7.95, -12.361], [2.573, 6.017, -12.162], [2.546, 2.258, -11.248], [4.604, 2.536, -10.878], [0.282, 4.731, -10.604], [-0.128, -0.546, -10.163], [2.804, 7.32, -9.618], [1.615, 3.289, -9.496], [3.917, 5.335, -9.004], [2.492, 0.891, -9.233], [0.088, 1.357, -9.093], [1.4, 5.843, -8.889], [2.475, 4.377, -8.189], [0.075, 5.779, -7.476], [2.555, 1.285, -7.318], [3.551, 2.848, -7.333], [0.787, 1.394, -6.906], [1.049, 4.262, -6.75], [0.836, 7.293, -6.716], [3.495, 8.417, -6.92], [3.297, 5.522, -6.611], [0.02, 2.879, -5.918], [2.513, 7.149, -5.848], [5.004, -0.075, -5.486], [2.484, 4.379, -5.212], [1.74, 8.543, -4.572], [4.196, 1.52, -4.701], [1.563, 2.863, -4.584], [4.25, 4.13, -4.526], [1.725, 5.896, -4.451], [4.013, 7.182, -4.518], [2.492, 1.439, -3.657], [0.0, 5.755, -3.657], [0.0, 2.878, -3.064], [2.492, 7.194, -3.064], [0.757, 4.445, -2.24], [3.249, 2.75, -2.24], [0.979, 1.439, -2.24], [3.249, 0.128, -2.24], [0.757, 7.066, -2.24], [3.471, 5.755, -2.24], [2.492, 4.316, -1.417], [0.0, 0.0, -1.417], [2.492, 1.439, -0.823], [0.0, 5.755, -0.823], [4.228, 1.311, 0.0], [1.736, 3.006, 0.0], [4.005, 4.316, 0.0], [1.736, 5.627, 0.0], [4.228, 7.322, 0.0], [1.513, 8.633, 0.0], [0.0, 2.878, 0.823], [2.492, 7.194, 0.823], [2.492, 4.316, 1.417], [4.984, 8.633, 1.417], [3.249, 5.884, 2.24], [0.757, 4.188, 2.24], [3.471, 2.878, 2.24], [0.757, 1.567, 2.24], [3.249, 8.505, 2.24], [0.979, 7.194, 2.24], [0.0, 5.755, 3.064], [2.492, 1.439, 3.064], [0.0, 2.878, 3.657], [2.492, 7.194, 3.657], [1.735, 2.752, 4.492], [4.235, 4.442, 4.491], [1.518, 5.751, 4.492], [4.225, 7.069, 4.49], [1.738, 0.132, 4.498], [4.0, 1.444, 4.488], [2.503, 4.31, 5.3], [4.977, 8.643, 5.289], [0.017, 5.748, 5.893], [2.471, 1.456, 5.904], [3.261, 5.609, 6.701], [0.774, 7.326, 6.728], [3.455, 0.018, 6.736], [0.988, 4.316, 6.754], [3.236, 2.993, 6.769], [0.734, 1.332, 6.763], [2.518, 7.164, 7.475], [4.966, 2.911, 7.613], [0.005, 0.016, 8.107], [2.476, 4.301, 8.143], [4.057, 7.212, 8.931], [1.744, 5.865, 8.973], [4.166, 4.205, 8.998], [1.701, 8.585, 9.006], [1.464, 2.872, 9.038], [4.229, 1.552, 9.071], [2.494, 1.506, 9.824], [0.046, 5.673, 9.928], [2.548, 7.33, 10.207], [4.856, 2.752, 10.528], [0.471, 4.296, 11.279], [3.733, 6.276, 11.265], [2.996, 0.251, 11.302], [3.052, 2.835, 11.277], [1.189, 6.757, 11.328], [0.545, 1.409, 11.743], [2.353, 4.843, 12.056], [4.766, 7.997, 12.241], [2.269, 1.638, 12.973], [2.049, 3.616, 13.845], [4.008, 6.585, 15.14], [1.585, 7.582, 14.801], [4.687, 0.9, 15.14], [1.1, 4.294, 15.517], [3.873, 2.84, 17.032], [1.388, 6.767, 17.229], [1.483, 1.06, 17.515], [3.859, 5.719, 18.044], [3.903, 8.523, 19.41], [1.403, 3.975, 18.612], [3.918, 2.795, 19.928], [1.396, 7.021, 20.233], [1.423, 1.323, 20.435], [3.897, 5.733, 21.479], [1.417, 4.073, 22.026], [3.873, 8.618, 22.429]]}, "structure_relaxed_in_r2scan": {"lattice_angstrom": [[4.984, 0.0, 0.0], [0.0, 8.633, 0.0], [-1.006, -2.411, 36.592]], "species": ["Au", "Au", "Au", "Er", "Au", "Er", "O", "Er", "O", "Er", "O", "O", "O", "Er", "O", "Ga", "Ga", "Ga", "O", "O", "O", "O", "O", "O", "Ga", "Ga", "Ga", "Ga", "O", "O", "O", "O", "O", "O", "Ga", "Ga", "Ga", "Ga", "O", "O", "O", "O", "O", "O", "Ga", "Ga", "Ga", "Ga", "O", "O", "O", "O", "O", "O", "Ga", "Ga", "Ga", "Ga", "O", "O", "O", "O", "O", "O", "Ga", "Ga", "Ga", "Ga", "O", "O", "O", "O", "O", "O", "Ga", "Ga", "Ga", "Ga", "O", "O", "O", "O", "O", "O", "Ga", "Ga", "Ga", "Ga", "O", "O", "O", "O", "O", "O", "Ga", "Ga", "Ga", "Ga", "O", "O", "O", "O", "O", "O", "Er", "Er", "Er", "O", "Au", "Ga", "Au", "Er", "Au", "Au", "Er", "Er", "Au", "Au", "Er", "Er", "Au", "Au", "Er", "Er"], "cartesian_positions_angstrom": [[4.979, 5.242, -13.83], [2.497, 0.46, -13.525], [2.406, 3.556, -13.704], [0.044, 7.839, -12.341], [2.654, 5.788, -12.016], [2.584, 2.273, -11.201], [4.575, 2.578, -10.744], [0.297, 4.693, -10.56], [-0.108, -0.513, -10.18], [2.798, 7.287, -9.686], [1.634, 3.258, -9.423], [3.949, 5.365, -8.976], [2.45, 0.822, -9.203], [0.161, 1.333, -9.116], [1.412, 5.842, -8.859], [2.499, 4.396, -8.188], [0.086, 5.804, -7.466], [2.557, 1.301, -7.356], [3.528, 2.876, -7.253], [0.79, 1.402, -6.878], [1.05, 4.282, -6.711], [0.837, 7.296, -6.662], [3.501, 8.473, -6.818], [3.299, 5.549, -6.581], [0.022, 2.883, -5.919], [2.519, 7.161, -5.844], [5.002, -0.05, -5.478], [2.478, 4.389, -5.228], [1.732, 8.541, -4.52], [4.224, 1.553, -4.618], [1.569, 2.874, -4.535], [4.242, 4.141, -4.501], [1.728, 5.89, -4.415], [4.009, 7.196, -4.474], [2.492, 1.439, -3.657], [0.0, 5.755, -3.657], [0.0, 2.878, -3.064], [2.492, 7.194, -3.064], [0.757, 4.445, -2.24], [3.249, 2.75, -2.24], [0.979, 1.439, -2.24], [3.249, 0.128, -2.24], [0.757, 7.066, -2.24], [3.471, 5.755, -2.24], [2.492, 4.316, -1.417], [0.0, 0.0, -1.417], [2.492, 1.439, -0.823], [0.0, 5.755, -0.823], [4.228, 1.311, 0.0], [1.736, 3.006, 0.0], [4.005, 4.316, 0.0], [1.736, 5.627, 0.0], [4.228, 7.322, 0.0], [1.513, 8.633, 0.0], [0.0, 2.878, 0.823], [2.492, 7.194, 0.823], [2.492, 4.316, 1.417], [4.984, 8.633, 1.417], [3.249, 5.884, 2.24], [0.757, 4.188, 2.24], [3.471, 2.878, 2.24], [0.757, 1.567, 2.24], [3.249, 8.505, 2.24], [0.979, 7.194, 2.24], [0.0, 5.755, 3.064], [2.492, 1.439, 3.064], [0.0, 2.878, 3.657], [2.492, 7.194, 3.657], [1.735, 2.75, 4.474], [4.229, 4.444, 4.463], [1.51, 5.751, 4.465], [4.229, 7.076, 4.463], [1.729, 0.135, 4.471], [4.0, 1.44, 4.461], [2.5, 4.314, 5.315], [4.973, 8.645, 5.303], [0.012, 5.753, 5.905], [2.465, 1.452, 5.918], [3.25, 5.631, 6.664], [0.768, 7.336, 6.7], [3.452, 0.013, 6.717], [0.98, 4.309, 6.722], [3.245, 2.995, 6.727], [0.718, 1.33, 6.736], [2.506, 7.165, 7.502], [4.962, 2.917, 7.642], [-0.004, 0.02, 8.123], [2.461, 4.303, 8.152], [4.029, 7.224, 8.919], [1.727, 5.882, 8.932], [4.163, 4.223, 8.931], [1.7, 8.581, 8.985], [1.491, 2.842, 8.982], [4.227, 1.568, 9.064], [2.487, 1.496, 9.838], [0.022, 5.665, 9.926], [2.525, 7.322, 10.234], [4.842, 2.684, 10.601], [0.52, 4.262, 11.166], [3.689, 6.221, 11.254], [3.031, 0.241, 11.273], [3.052, 2.848, 11.282], [1.136, 6.748, 11.306], [0.556, 1.328, 11.731], [2.286, 4.832, 12.092], [4.719, 7.937, 12.292], [2.27, 1.633, 12.963], [1.874, 3.547, 13.772], [4.034, 6.283, 15.005], [1.711, 7.689, 14.765], [4.105, 0.548, 15.212], [1.496, 4.54, 15.51], [4.036, 2.972, 16.784], [1.426, 6.93, 17.251], [1.563, 1.205, 17.166], [3.936, 5.702, 17.992], [3.982, 8.479, 19.104], [1.49, 3.99, 18.472], [3.987, 2.736, 19.615], [1.456, 7.018, 20.104], [1.496, 1.311, 20.052], [3.964, 5.682, 21.194], [1.485, 3.984, 21.75], [3.924, 8.532, 22.115]]}}], "notes_on_the_results": {"why_null": "Values of interface_energy_J_per_m2 and interface_energy_with_no_reservoir_J_per_m2 that aren't known to be sound are left out.", "notes": ["in cell 1 one or more of the contact's atoms have at least four O neighbours, as in their oxide, which the mixed layer's thickness can miss; the barrier is that of this reacted interface", "in cell 1 the two interfaces together hold much more O than the semiconductor's formula gives, as the search could add and remove atoms; a real contact with less O to draw on could have another barrier", "at electron barriers under 0.27 eV the Fermi level is inside r²SCAN's own conduction band, whose electrons may hold the barrier up", "in its cell the two crystals have mixed, so the interface isn't abrupt: the barrier there is that of the mixed layer found, and not of the contact's own crystal and face, and the interface energy includes the heat of that reaction, as far as this thin cell and short search let it go", "the search could add or remove atoms at the chemical potentials given, as if from a reservoir", "the bulk lattices, and any relaxation that isn't's, with its printed forces, are from older builds, which hold a lanthanide's 4f shell in the core by other PAW files: pslibrary's, with an added f projector"]}, "run_times": ["structure search with the learned potential PET-MAD, 3 runs (124 to 189 atoms): 516 to 681 s each on 16 vCPUs (AMD EPYC, Intel Xeon).", "r²SCAN relaxation in our DFT code (124 atoms): 265 s on 16 vCPUs (Intel Xeon).", "r²SCAN single point of a contact's cell in our DFT code (124 atoms): 152 s on 16 vCPUs (Intel Xeon).", "r²SCAN single point of the bulk semiconductor in our DFT code (10 atoms): 3 s on 16 vCPUs (AMD EPYC).", "r²SCAN single points of the bulk references in our DFT code, 6 runs (1 to 10 atoms): 3 to 8 s each on 8 vCPUs (AMD EPYC, Intel Xeon)."]}